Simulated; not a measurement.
{"material": "amorphous La₂Si₂O₇", "defect": "interstitial Al", "method": "These results are calculated by density functional theory, in the hybrid HSE06 unless a key names another functional. The film is modelled by 6 periodic cells, with no surface, which were chosen from 8 for a low energy, a wide gap and few dangling bonds. First the learned potential PET-MAD-S 1.6 quenched them from the melt at about 70 K/ps, with springs to keep hot anions from pairing. r²SCAN then aged each by keeping whichever of over 100 local disturbances lowered it, and r²SCAN+rVV10 relaxed it to zero stress. Plain r²SCAN then relaxed its atoms once more. Each site is a random hollow of a cell. The film only relaxes about the defect, and isn't melted or annealed with it, so an impurity that was there during growth may be bonded otherwise. The search can move the defect by a bond or more, and to another place at each charge. Our plane-wave PAW DFT code relaxed each charge at fixed volume and spin, first in r²SCAN (500 eV) from distorted starts and from the neighbouring charges' structures, and then in HSE06 (450 eV) from the best of those, at Γ. Spin–orbit coupling and zero-point motion are left out. Charged cells have Kumagai and Oba's correction, and vertical levels that of Gake et al., both in our own code, with the film's dielectric constants from perturbation theory in r²SCAN, at Γ in one to three of its cells.", "known_error": "In our tests, mostly on vacancies, H and main-group guests in oxides and nitrides, a site's thermodynamic level in HSE06 moved by 0.05 eV in VASP at the same structures (root mean square), by 0.2 in a cell four times as large, and by 0.2 with 60% more starts, which moved a mean of six sites by 0.1. Most hardly moved, and a few by 1 eV or more. Those starts moved HSE06's vertical levels by 0.4 eV, and formation energies in both HSE06 and r²SCAN by 0.2, apart from two sites in Si₃N₄. Where we compared them, HSE06's gaps of such cells lay from about 1.5 eV under measured ones (SiO₂ and AlN) to about 1 over (Nb₂O₅), so whether a level near an edge is in a real film's gap isn't settled.", "check_against_measurements": "In HSE06, eleven vertical levels in amorphous oxides were 0.9 eV from measured absorption, photoemission and detrapping energies (root mean square), which misses our bar of 0.6, though an absorption also has the attraction that these leave out. The error in a change was 1.2 eV, against 2.1 for predicting none. HSE06's thermodynamic levels in two silicate glasses failed against redox potentials in melts: under 80% of pairs were in order, and changes were worse than predicting none. A melt compensates each charge and these cells don't, and the errors follow the defect's charge, by about 1 eV for each unit.", "definitions": "A level is the Fermi level at which two relaxed charges are equal in energy, whatever barrier lies between them. A vertical level keeps the atoms of its first charge, and has no attraction between electron and hole. Each method's edges are its own highest filled and lowest empty levels of the same cell with nothing added. They can be tail states, and they and the film's own traps can lie on the miscoordinated atoms that a fast quench leaves. U is the level at which a charge gains an electron less that at which it loses one. It is given only at sites where every carrier is on or beside the defect, and the spin on the Al changes in both steps with no bond between anions made or broken, so its mean needn't be the difference of the mean levels. A carrier counts as spread if under about half of it lies in a sphere of 15 atoms' volume. So small a cell can't hold a shallow, hydrogen-like state. A state with no unpaired electron is spin-restricted. Each method has its own state of each charge, which is the lowest that it found, except that one with a spread carrier has to be 0.7 eV lower to count, and one with a carrier trapped elsewhere 0.5 eV. Charges that weren't tried can be lower, as the film itself can trap further carriers. A bond is any contact within 0.45 Å of the covalent radii's sum that no third atom bridges at over 80°. Formation energies have the Fermi level at the method's own valence edge, and exchange atoms with fcc Al. They leave out what the glass itself gained, where undoing the defect shows a gain. If the Al held all the change, its formal valence would be the charge. An atom's spin or share is that in its Voronoi cell.", "charges_tried": ["+3", "+2", "+1"], "site": "5 of 6", "place_angstrom": [6.2, 10.78, 6.44], "the_host_cells_atoms_by_number_of_bonds_in_r2scan": {"La": {"7": 4, "8": 13, "9": 3}, "O": {"2": 2, "3": 37, "4": 31}, "Si": {"4": 20}}, "structure_before_relaxing_made_from_the_r2scan_host": {"lattice_angstrom": [[11.786, 0.058, 0.11], [0.051, 11.281, -0.24], [0.107, -0.241, 11.636]], "positions_angstrom": {"La1": [4.78, 4.21, 3.66], "La2": [4.64, 8.33, 8.77], "La3": [4.33, 10.48, 3.99], "La4": [0.31, 7.92, 4.21], "La5": [5.18, 3.74, 9.41], "La6": [7.48, 11.22, 8.01], "La7": [5.59, -0.11, 11.48], "La8": [0.71, 4.44, 2.29], "La9": [8.58, 6.7, 8.09], "La10": [9.68, 0.58, 11.57], "La11": [11.52, 8.8, 8.54], "La12": [2.45, 5.19, 6.98], "La13": [11.77, 4.0, 9.86], "La14": [10.41, 7.96, 0.88], "La15": [6.3, 6.34, 0.72], "La16": [2.99, 0.35, 8.51], "La17": [12.07, 11.17, 2.31], "La18": [8.87, 5.41, 3.88], "La19": [8.49, 3.2, 6.7], "La20": [7.99, 10.57, 2.6], "O21": [4.79, 10.36, 1.65], "O22": [6.49, 4.02, 1.76], "O23": [2.78, 7.4, 10.29], "O24": [6.23, 8.9, 3.96], "O25": [8.56, 5.87, 1.37], "O26": [8.06, 9.65, 6.59], "O27": [0.55, 6.13, 5.84], "O28": [2.44, 9.76, 0.33], "O29": [11.92, 0.78, 7.49], "O30": [6.97, 8.13, 9.32], "O31": [4.5, 5.45, 10.89], "O32": [4.48, 1.74, 5.13], "O33": [2.77, 1.44, 0.52], "O34": [9.53, 3.14, 4.54], "O35": [11.97, 8.89, 2.26], "O36": [10.41, 8.49, 6.34], "O37": [2.8, 3.29, 2.46], "O38": [3.59, 2.59, 7.53], "O39": [2.21, 9.66, 9.34], "O40": [0.2, 4.15, 7.41], "O41": [1.77, 1.69, 9.85], "O42": [11.02, 6.5, 8.27], "O43": [6.56, 6.21, 3.85], "O44": [0.2, 0.73, 0.2], "O45": [4.75, 5.94, 8.18], "O46": [3.5, 8.15, 1.96], "O47": [9.35, 1.18, 7.39], "O48": [9.44, 8.17, 9.94], "O49": [12.16, 8.43, 10.85], "O50": [7.64, 8.42, 0.37], "O51": [4.57, 5.13, 5.78], "O52": [6.71, 3.13, 4.75], "O53": [9.6, 1.11, 2.65], "O54": [2.24, 4.91, 9.64], "O55": [4.41, 5.82, 2.05], "O56": [9.76, 5.34, 6.28], "O57": [11.77, 2.39, 3.24], "O58": [9.77, 10.25, 0.97], "O59": [2.67, 7.62, 7.2], "O60": [8.24, 7.52, 5.2], "O61": [10.84, 5.45, 0.23], "O62": [4.05, 9.81, 6.74], "O63": [7.81, 10.37, 10.43], "O64": [10.66, 1.94, 9.59], "O65": [0.79, 3.28, 0.23], "O66": [5.9, 7.36, 6.23], "O67": [2.18, 6.11, 0.66], "O68": [10.77, 6.39, 3.15], "O69": [6.58, 1.52, 6.77], "O70": [6.47, 0.42, 4.32], "O71": [4.89, 1.89, 2.09], "O72": [7.13, 4.95, 10.31], "O73": [6.96, 5.07, 7.14], "O74": [2.68, 8.84, 4.7], "O75": [7.47, 2.58, 9.24], "O76": [2.68, 0.6, 3.01], "O77": [1.42, 9.88, 6.72], "O78": [2.5, 3.5, 5.28], "O79": [9.9, 3.74, 2.1], "O80": [10.26, 10.76, 8.91], "O81": [7.21, 1.38, 1.05], "O82": [5.1, -0.34, 9.29], "O83": [2.03, 6.26, 3.23], "O84": [5.51, 2.39, 11.3], "O85": [0.24, 10.82, 4.57], "O86": [9.04, 3.42, 11.34], "O87": [2.29, 0.83, 6.03], "O88": [9.29, 4.47, 8.9], "O89": [9.38, 9.58, 4.1], "O90": [4.91, 8.66, 11.22], "Si91": [6.12, 2.6, 1.15], "Si92": [6.63, 7.56, 4.73], "Si93": [2.94, 5.83, 10.77], "Si94": [0.93, 11.26, 5.9], "Si95": [3.02, 6.6, 2.03], "Si96": [10.56, 0.88, 8.4], "Si97": [10.17, 2.49, 3.23], "Si98": [5.58, 5.83, 6.78], "Si99": [6.15, 1.7, 5.23], "Si100": [3.16, 2.26, 5.98], "Si101": [2.76, 8.93, 6.3], "Si102": [3.22, 1.8, 2.07], "Si103": [3.91, 9.25, 0.87], "Si104": [1.92, 8.78, 10.65], "Si105": [1.44, 1.59, 11.42], "Si106": [9.08, 8.95, 5.56], "Si107": [8.24, 3.81, 9.94], "Si108": [8.0, 8.72, 10.49], "Si109": [11.24, 5.53, 6.93], "Si110": [9.53, 4.71, 0.82], "Al111": [6.2, 10.78, 6.44]}}, "gap_in_hse06_ev": 5.53, "gap_in_r2scan_ev": 4.51, "levels": [{"charges": "+3/+2", "above_valence_edge_in_hse06_ev": 4.29, "below_conduction_edge_in_hse06_ev": 1.24, "above_valence_edge_in_r2scan_ev": 3.17}, {"charges": "+2/+1", "above_valence_edge_in_hse06_ev": 2.5, "below_conduction_edge_in_hse06_ev": 3.03, "above_valence_edge_in_r2scan_ev": 2.52}, {"charges": "+3/+1", "above_valence_edge_in_hse06_ev": 3.39, "below_conduction_edge_in_hse06_ev": 2.14, "above_valence_edge_in_r2scan_ev": 2.84}], "vertical_levels": [{"from_charge": "+2", "to_charge": "+3", "above_valence_edge_in_hse06_ev": 2.45, "below_conduction_edge_in_hse06_ev": 3.08}, {"from_charge": "+1", "to_charge": "+2", "above_valence_edge_in_hse06_ev": -0.1, "below_conduction_edge_in_hse06_ev": 5.63, "notes_on_hse06": ["Here it lies within the valence band."]}], "u_by_charge_in_hse06_ev": {"+2": -1.79}, "states_in_hse06": [{"charge": "+3", "unpaired_electrons": 0, "lowest_of_the_charges_tried_at_fermi_levels": "below 3.39 eV", "formation_energy_in_r2scan_ev": -8.44, "correction_included_in_hse06_ev": 1.25, "bonds_of_the_added_Al": "O at 1.79, O at 1.82, O at 1.84, O at 1.85, O at 1.96 Å", "unpaired_electrons_tried_in_either_method": [0], "starts": {"HSE06": 2, "r²SCAN": 7}, "largest_force_ev_per_angstrom": 0.007, "relaxed_positions_of_atoms_that_moved_over_0.15_angstrom": {"La2": [4.79, 8.16, 8.96], "La3": [3.86, 10.5, 3.57], "La6": [7.55, 11.28, 8.33], "La7": [5.36, 0.0, 11.51], "La9": [8.51, 6.49, 8.39], "La11": [11.38, 8.9, 8.6], "La12": [2.48, 5.34, 7.0], "La17": [11.83, 11.26, 2.36], "La18": [9.0, 5.58, 3.8], "La19": [8.59, 3.23, 6.57], "La20": [7.95, 10.6, 2.33], "O21": [4.95, 10.14, 1.53], "O22": [6.42, 3.96, 1.92], "O24": [6.05, 8.83, 4.46], "O26": [7.67, 9.79, 6.43], "O27": [0.54, 6.53, 6.09], "O28": [2.9, 9.8, -0.08], "O29": [11.79, 0.27, 7.55], "O30": [7.06, 8.05, 9.53], "O31": [4.46, 5.27, 10.94], "O32": [4.25, 1.71, 5.06], "O33": [2.84, 1.55, 0.42], "O34": [9.39, 3.28, 4.42], "O36": [10.22, 8.9, 6.49], "O39": [2.13, 9.56, 9.14], "O40": [0.24, 4.34, 7.38], "O41": [1.84, 1.55, 9.77], "O42": [10.86, 6.58, 8.37], "O43": [6.63, 6.16, 4.03], "O45": [4.8, 5.81, 8.29], "O46": [3.23, 8.25, 1.94], "O48": [9.48, 8.25, 10.1], "O50": [7.75, 8.47, 0.57], "O52": [6.64, 2.78, 5.1], "O53": [9.54, 1.23, 2.56], "O55": [4.45, 6.01, 2.17], "O59": [3.24, 7.69, 7.1], "O60": [8.35, 7.68, 5.11], "O61": [10.78, 5.46, 0.09], "O62": [4.41, 9.95, 6.24], "O63": [7.71, 10.38, 10.61], "O66": [6.26, 7.17, 6.54], "O68": [10.85, 6.5, 3.03], "O69": [6.08, 0.68, 6.77], "O70": [6.1, 0.09, 4.43], "O73": [6.94, 4.77, 7.3], "O74": [2.79, 8.69, 4.58], "O75": [7.44, 2.38, 9.29], "O76": [2.46, 0.72, 2.81], "O77": [1.83, 9.89, 6.63], "O78": [2.5, 3.65, 5.36], "O80": [9.97, 10.82, 9.0], "O81": [7.12, 1.29, 1.19], "O82": [5.08, -0.6, 9.35], "O85": [0.43, 10.64, 4.54], "O87": [2.06, 1.03, 6.14], "O88": [9.3, 4.27, 8.88], "O89": [9.16, 9.96, 4.16], "O90": [5.1, 7.97, 11.43], "Si92": [6.71, 7.46, 4.95], "Si98": [5.66, 5.67, 6.92], "Si99": [5.85, 1.45, 5.35], "Si101": [3.1, 8.93, 6.12], "Si102": [3.15, 1.93, 1.99], "Si103": [4.05, 9.01, 0.78], "Si104": [2.01, 8.75, 10.51], "Si106": [8.96, 9.18, 5.55], "Si107": [8.22, 3.66, 9.92], "Si108": [8.03, 8.75, 10.68], "Si109": [11.22, 5.72, 7.0], "Al111": [6.13, 10.22, 5.63]}}, {"charge": "+2", "unpaired_electrons": 1, "carriers": "on or beside the defect", "formation_energy_in_r2scan_ev": -5.28, "correction_included_in_hse06_ev": 0.61, "bonds_of_the_added_Al": "O at 1.83, O at 1.84, O at 1.91, O at 1.94, O at 2.02 Å", "atoms_with_most_spin": [{"atom": "Al111", "spin": 0.28}, {"atom": "La6", "spin": 0.19, "from_the_added_atom_angstrom": 3.0, "bonds": "O at 2.36, O at 2.44, O at 2.48, O at 2.51, O at 2.56, O at 2.58, O at 2.73 Å"}, {"atom": "La2", "spin": 0.14, "from_the_added_atom_angstrom": 3.8, "bonds": "O at 2.35, O at 2.46, O at 2.51, O at 2.52, O at 2.56, O at 2.59, O at 2.93, O at 3.15 Å"}], "other_minima": [{"uncorrected_energy_over_this_in_hse06_ev": -0.48, "unpaired_electrons": 1, "carriers": "some trapped elsewhere in the film"}], "unpaired_electrons_tried_in_either_method": [1], "starts": {"HSE06": 3, "r²SCAN": 12}, "largest_force_ev_per_angstrom": 0.036, "relaxed_positions_of_atoms_that_moved_over_0.15_angstrom": {"La2": [4.86, 8.24, 8.86], "La3": [3.89, 10.47, 3.6], "La6": [7.53, 11.18, 8.29], "La7": [5.36, 0.03, 11.51], "La9": [8.48, 6.41, 8.47], "La11": [11.38, 8.88, 8.58], "La12": [2.46, 5.36, 7.0], "La17": [11.84, 11.26, 2.34], "La18": [9.0, 5.58, 3.81], "La20": [7.98, 10.59, 2.32], "O21": [4.96, 10.16, 1.52], "O22": [6.44, 3.97, 1.95], "O23": [2.85, 7.34, 10.17], "O24": [5.98, 8.75, 4.68], "O26": [7.92, 10.03, 6.18], "O27": [0.51, 6.48, 6.06], "O28": [2.87, 9.78, -0.07], "O29": [11.78, 0.38, 7.56], "O30": [7.06, 7.93, 9.64], "O31": [4.46, 5.25, 10.94], "O32": [4.25, 1.73, 5.07], "O33": [2.84, 1.56, 0.45], "O34": [9.41, 3.28, 4.43], "O36": [10.38, 8.92, 6.33], "O39": [2.03, 9.59, 9.15], "O40": [0.22, 4.34, 7.41], "O42": [10.82, 6.59, 8.34], "O43": [6.66, 6.13, 4.13], "O45": [4.73, 5.79, 8.31], "O46": [3.28, 8.27, 1.98], "O48": [9.48, 8.23, 10.12], "O50": [7.77, 8.48, 0.64], "O52": [6.65, 2.73, 5.04], "O55": [4.47, 6.01, 2.18], "O59": [3.24, 7.75, 7.08], "O60": [8.38, 7.68, 5.17], "O61": [10.77, 5.47, 0.08], "O62": [4.23, 10.1, 6.18], "O63": [7.68, 10.33, 10.62], "O66": [6.4, 7.03, 6.68], "O68": [10.86, 6.5, 3.03], "O69": [6.07, 0.75, 6.83], "O70": [6.08, 0.02, 4.51], "O73": [6.81, 4.58, 7.42], "O74": [2.69, 8.72, 4.58], "O75": [7.44, 2.31, 9.38], "O76": [2.48, 0.7, 2.83], "O77": [1.69, 9.87, 6.63], "O78": [2.5, 3.66, 5.38], "O80": [9.98, 10.79, 8.98], "O81": [7.14, 1.31, 1.2], "O82": [4.94, -0.54, 9.42], "O85": [0.36, 10.72, 4.54], "O87": [2.05, 1.02, 6.13], "O88": [9.29, 4.2, 8.89], "O89": [9.37, 9.71, 3.92], "O90": [5.09, 7.97, 11.43], "Si92": [6.75, 7.41, 5.08], "Si98": [5.64, 5.59, 6.98], "Si99": [5.85, 1.41, 5.37], "Si100": [3.05, 2.35, 6.04], "Si101": [3.01, 8.98, 6.11], "Si103": [4.06, 9.02, 0.78], "Si104": [2.0, 8.73, 10.5], "Si106": [9.09, 9.19, 5.42], "Si107": [8.22, 3.6, 9.95], "Si108": [8.03, 8.72, 10.73], "Si109": [11.18, 5.69, 7.0], "Al111": [6.11, 10.16, 5.84]}}, {"charge": "+1", "unpaired_electrons": 0, "carriers": "on or beside the defect", "lowest_of_the_charges_tried_at_fermi_levels": "above 3.39 eV", "formation_energy_in_r2scan_ev": -2.75, "correction_included_in_hse06_ev": 0.19, "bonds_of_the_added_Al": "O at 1.76, O at 1.77, O at 1.80, Si at 2.35 Å", "other_minima": [{"uncorrected_energy_over_this_in_hse06_ev": 1.59, "unpaired_electrons": 0}], "unpaired_electrons_tried_in_either_method": [0, 2], "starts": {"HSE06": 2, "r²SCAN": 30}, "largest_force_ev_per_angstrom": 0.018, "relaxed_positions_of_atoms_that_moved_over_0.15_angstrom": {"La1": [4.87, 4.4, 3.73], "La2": [4.75, 7.93, 9.17], "La3": [4.34, 10.41, 3.75], "La4": [0.51, 8.04, 4.19], "La5": [4.58, 3.57, 9.77], "La6": [7.67, 11.17, 8.12], "La9": [8.37, 6.13, 8.53], "La11": [11.18, 8.72, 8.42], "La12": [2.54, 5.37, 6.86], "La16": [2.92, 0.17, 8.71], "La17": [12.16, 11.35, 2.34], "La18": [9.07, 5.63, 3.8], "La19": [8.49, 3.06, 6.43], "La20": [8.11, 10.8, 2.59], "O21": [4.21, 10.65, 1.44], "O22": [6.32, 3.98, 1.74], "O23": [2.54, 7.4, 10.2], "O24": [6.29, 9.03, 2.79], "O26": [7.82, 9.39, 6.43], "O27": [0.53, 6.53, 6.13], "O28": [2.19, 9.78, 0.04], "O29": [11.83, -0.07, 7.49], "O30": [6.89, 7.39, 10.02], "O31": [4.42, 5.7, 10.88], "O32": [4.38, 1.2, 5.66], "O33": [2.32, 1.46, 1.18], "O34": [9.31, 3.21, 4.3], "O35": [11.87, 9.12, 2.35], "O36": [10.34, 8.65, 6.09], "O37": [2.81, 3.5, 2.74], "O38": [3.64, 2.45, 7.85], "O39": [1.61, 9.59, 9.13], "O40": [0.36, 4.29, 7.31], "O41": [2.43, 1.64, 10.29], "O42": [10.78, 6.32, 8.38], "O43": [6.84, 6.39, 3.34], "O45": [4.69, 5.42, 8.17], "O46": [3.11, 8.36, 2.0], "O48": [9.28, 8.1, 9.72], "O49": [11.88, 8.26, 10.78], "O50": [7.96, 8.31, 0.54], "O51": [4.76, 5.8, 5.62], "O52": [6.39, 2.9, 4.88], "O53": [9.76, 1.28, 2.39], "O54": [2.24, 4.83, 9.79], "O55": [4.44, 6.12, 2.11], "O57": [11.79, 2.55, 3.37], "O59": [3.09, 7.69, 7.31], "O60": [8.5, 8.18, 4.15], "O61": [10.8, 5.53, 0.01], "O62": [4.8, 9.45, 6.37], "O63": [7.59, 10.04, 10.37], "O64": [11.21, 1.79, 9.37], "O66": [6.29, 7.26, 7.29], "O68": [10.95, 6.48, 3.04], "O69": [6.73, 1.37, 6.89], "O70": [6.35, 0.21, 4.47], "O71": [4.77, 1.97, 2.43], "O72": [6.99, 4.36, 10.2], "O73": [7.02, 4.86, 6.95], "O74": [2.99, 8.54, 4.68], "O75": [7.79, 1.72, 9.85], "O76": [2.66, 0.79, 3.54], "O77": [2.28, 10.1, 6.53], "O78": [3.12, 3.57, 5.5], "O79": [10.12, 3.92, 2.04], "O80": [10.01, 10.78, 8.95], "O81": [7.02, 1.27, 1.3], "O82": [4.88, -0.81, 9.37], "O84": [5.28, 2.14, 11.51], "O85": [0.64, 10.6, 4.54], "O86": [9.18, 3.28, 11.37], "O87": [1.88, 1.29, 6.35], "O88": [9.13, 3.88, 8.84], "O89": [9.31, 10.6, 4.5], "O90": [4.79, 8.54, 11.44], "Si91": [5.93, 2.49, 1.33], "Si92": [6.79, 7.93, 3.86], "Si93": [2.82, 5.91, 10.84], "Si94": [1.16, 11.16, 5.9], "Si95": [2.99, 6.74, 2.11], "Si96": [10.66, 0.72, 8.32], "Si97": [10.22, 2.63, 3.11], "Si98": [5.68, 5.74, 6.92], "Si99": [6.01, 1.45, 5.44], "Si100": [3.24, 2.21, 6.29], "Si101": [3.28, 8.82, 6.21], "Si102": [3.11, 1.94, 2.51], "Si103": [3.57, 9.33, 0.8], "Si104": [1.58, 8.73, 10.47], "Si105": [1.45, 1.64, 11.57], "Si106": [9.08, 9.27, 5.32], "Si107": [8.18, 3.28, 10.03], "Si108": [7.98, 8.48, 10.63], "Al111": [6.28, 8.54, 6.07]}}]}